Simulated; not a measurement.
{"formula": "PbLu2S4", "space_group": "Pnma", "property": "Bader charges", "method": {"name": "r²SCAN, with Bader's analysis of the density", "program": "our DFT code", "known_error": "In our tests on over 100 crystals, our DFT code's and VASP's mean charges of an element differed by 0.01 e in the median, and by about 0.3 e at most, in perchlorates, where our DFT code's match a calculation with all the electrons."}, "notes": ["A Bader charge is not an oxidation state: in a salt it's usually smaller, and in an alloy it also counts how the atoms share the space.", "Our own script averages the atoms' charges, and gives any maximum of the density on a bond between two like atoms of a non-metal or metalloid to those atoms.", "The values leave out spin–orbit coupling.", "The remaining notes are on the crystal's structure and ground state.", "The gap in r²SCAN is typically 20 to 30% too narrow, by our tests.", "With spin–orbit coupling a gap in r²SCAN is usually too narrow, so it needn't be nearer the real one than the gap without."], "caution": "The crystal's structure or ground state is in some doubt; see the notes after the results.", "structure": {"cell": {"a": 12.059, "b": 3.889, "c": 14.047}, "sites": [["Pb", "4c", 0.2525, 0.25, 0.1675], ["Lu", "4c", 0.0605, 0.25, 0.3858], ["Lu", "4c", 0.0859, 0.25, 0.9044], ["S", "4c", 0.0883, 0.25, 0.5732], ["S", "4c", 0.2973, 0.25, 0.8353], ["S", "4c", 0.3766, 0.25, 0.5323], ["S", "4c", 0.461, 0.25, 0.2827]], "relaxed_in": "r²SCAN", "starting_structure": "a calculated one from the Materials Project"}, "values": {"mean_charges_e": {"Pb": 1.16, "Lu": 2.0, "S": -1.29}, "mean_basin_volumes_Å3": {"Pb": 23.7, "Lu": 13.8, "S": 28.4}}, "ground_state": {"method": "r²SCAN", "program": "our DFT code", "energy_above_hull_meV_per_atom": 0, "magnetic_order": "none"}, "notes_on_the_results": {"notes": ["The remaining notes are on the crystal's structure and ground state.", "The ground state's band edges weren't searched for again with spin–orbit coupling, so its gap with that may be too wide."]}, "run_times": {"this_property": ["Our DFT code, r²SCAN single point with Bader charges (28 atoms, 56 k-points): 25 s on 16 vCPUs (AMD EPYC)."]}}